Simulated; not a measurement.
{"formula": "Zr2CoRh", "space_group": "P2_1/m", "property": "magnetic ground state among collinear orders", "method": {"name": "r²SCAN", "program": "dft", "known_error": "On metals of V to Ni other than oxides and halides in our tests, it told rightly whether a magnet has a net moment or is an antiferromagnet in 82 of 96, made strong magnets' net moments 14% too large on average, and gave moments to 13 of 22 that have no magnetic order. Its competing phases and elements may have used any of our builds. Put on one zero, their energies agreed within 0.13 meV per atom in nine of ten, but about one magnetic run in fifty ended in another state."}, "notes": ["The moments are spins alone, and a site's is that within a sphere whose radius is about 0.4 of its atom's shortest bond.", "A label such as Zr1 counts that element's sites, in the structure's order.", "r²SCAN puts the magnetic metals Cr, Fe and Co too low in energy beside many of their compounds, so one that has been made can seem unstable, most of all where that element is among its competing phases.", "Plain r²SCAN's moments in the antiferromagnetic metals that we tested were about right where the measured ones are large, but 1 to 2 μB too high where those are about 2 μB or less. Plain r²SCAN also gives moments, small or large, to many metals that have no magnetic order."], "caution": "Some of these results are doubtful; see the notes after them.", "values": {"magnetic_order": "antiferromagnetic", "kind_of_order_is_decided_in_this_method": true, "net_moment_μB_per_formula_unit": 0.0, "site_moments_μB": {"Zr1": [0.09, -0.09], "Co": [0.85, -0.85]}, "list_of_orders": [{"order": "the ground state's order (spins opposed in none of the Co–Co pairs at 2.81 Å, all at 4.18 Å and none at 6.04 Å)", "energy_meV_per_magnetic_atom": -15.3}, {"order": "spins opposed in all of the Co–Co pairs at 2.81 Å, all at 4.18 Å and none at 6.04 Å", "energy_meV_per_magnetic_atom": -6.8}, {"order": "spins opposed in none of the Co–Co pairs at 2.81 Å, all at 4.18 Å and all at 6.04 Å", "energy_meV_per_magnetic_atom": -6.7}, {"order": "spins opposed in none of the Co–Co pairs at 2.81 Å, none at 4.18 Å and all at 6.04 Å (0.7 μB on Co)", "energy_meV_per_magnetic_atom": -5.5}, {"order": "parallel spins on Co (0.5 μB on Co)", "energy_meV_per_magnetic_atom": 0}]}, "structure": {"cell": {"a": 5.223, "b": 4.331, "c": 6.076, "beta": 91.88}, "sites": [["Zr", "2e", 0.1397, 0.25, 0.31], ["Zr", "2e", 0.3547, 0.25, 0.8333], ["Co", "2e", 0.8364, 0.25, 0.9552], ["Rh", "2e", 0.671, 0.25, 0.4533]], "relaxed_in": "r²SCAN", "starting_structure": "a calculated one from the Open Quantum Materials Database"}, "ground_state": {"method": "r²SCAN", "program": "dft", "energy_above_hull_meV_per_atom": 69}, "notes_on_the_results": {"notes": ["By their coarse meshes of k-points, the list's energies can be several meV off.", "Spins are parallel out to 2.80 Å, and opposed in all of the Co–Co pairs at 4.18 Å and in none at 4.33 Å. The spins form alternating (1 0 −2) layers, 2.7 Å apart.", "This is the lowest state found from 13 collinear starts. The list's distances and energies, per Co, are from rougher runs with fewer k-points, on the structure relaxed from parallel spins. With the two compared states relaxed and with the full k-points, this state lies 16.4 meV per Co below the state whose large Co spins are parallel. The list leaves out further states, from −3.8 up."]}}